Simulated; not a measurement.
{"material": "amorphous SiO₂/largely crystalline HfO₂ with an oxide layer of 75% Ti and 25% Mg", "family": "dipole layers between amorphous silica and largely crystalline hafnia", "design": {"dopant": "Mg", "codopant": "Ti", "share": 75}, "added_cations_1e14_per_cm2": {"Mg": 1.81, "Ti": 5.44}, "method": "Learned potentials made this structure. NEP89 quenched the two films, and PET-MAD relaxed them, and then, with every mass set to 25 u, melted the middle of the stack at 5000 K, held it at 3200 K for 4.5 ps, cooled it to 1400 K in 9 ps and then to 100 K, and relaxed it. r²SCAN at 500 eV (PAW, Γ point, dipole correction) then relaxed it for up to 12 steps, towards 0.12 eV/Å. Atoms tagged 0 stayed where the potentials put them, and those tagged 2 moved as one body. The undoped stacks' and crystalline oxides' values were calculated beforehand in the DFT code, with the same PAW files. A threshold shift is the vacuum step of a blank, which is the same stack with a layer of HfO₂, less this stack's.", "check_against_measurements": "This method missed its check: for six elements, differences between mean shifts were 0.32 V off, where 0.25 was allowed and predicting no change gives 0.44. That supports a large change's direction, and not its size. The other quantities are unchecked. Measured with Ti alone, in other stacks: about +0.25 V for 1 nm of its oxide (Maeng et al., Applied Physics Letters 96, 082905, 2010).", "limits": "There is no silicon channel, gate metal or fixed charge, and the layer was put at the interface by hand. The potentials have no explicit long-range electrostatics. PET-MAD's energies favour large dipoles more than r²SCAN's do, so it probably exaggerates differences between layers. The slab's free faces can set its gap. The melt's height is fixed by an assumed volume for each oxide, which the added thickness mostly repeats.", "note": "This is one small glass. Its step scatters from glass to glass by 0.6 to 1.2 V, depending on the layer, so only the mean of many is a prediction. A state's shares are as the DFT code divides it among the atoms, and another division would give other shares.", "zero_of_the_shifts": "The blank only adds HfO₂ to HfO₂, which should shift nothing, yet its vacuum step lies 0.26 ± 0.05 V from that of the stack with no layer, for an unknown cause. So the zero of these shifts is unsure by about that much, and those from the blank were mostly more negative than the measured ones. This layer's mean shift is negative from the blank and positive from the stack with no layer, so the calculation doesn't show which way it moves a threshold.", "threshold_shift_of_all_cells_V": {"mean": -0.209, "standard_error": 0.064, "cells": 125, "mean_from_the_stack_with_no_layer": 0.057}, "r2SCAN": {"vacuum_step_hafnia_less_silica_eV": -1.507, "slab_gap_eV": 3.018, "highest_filled_state_shares": {"O": 0.93, "Si": 0.0, "Hf": 0.02, "Mg": 0.01, "Ti": 0.04}, "lowest_empty_state_shares": {"O": 0.19, "Si": 0.01, "Hf": 0.01, "Mg": 0.0, "Ti": 0.78}, "threshold_shift_V": -0.063, "largest_force_left_eV_per_angstrom": 0.257, "dopants": {"Mg": {"effective_coordination_number": 4.71, "oxygen_bond_angstrom": 2.039, "share_of_its_oxygens_on_Si": 0.5, "share_of_its_oxygens_on_Hf": 0.3}, "Ti": {"effective_coordination_number": 4.39, "oxygen_bond_angstrom": 1.879, "share_of_its_oxygens_on_Si": 0.45, "share_of_its_oxygens_on_Hf": 0.32}}, "Si_O_Si_bridges": 43, "oxygens_on_one_Si": 10, "O_O_bonds": 0}, "structure_from_the_learned_potentials": {"cell_angstrom": [10.5, 10.5, 29.0], "elements": "O Si Si O O Si Si O O Si O O O O O O Si Si O O O O O Si O O O O O Si O O Si Si Si O O O O O Si O Si O O Si O Si O O O O O O Si Si Si O Si O Si O O O O O Si Si Si O O O O O O O Hf O O Hf Hf O Hf O Hf O O Hf O O O Hf O O Hf O Hf O O Hf O O O O Hf O O O Hf Hf O O O Hf O Hf O Hf O O O Hf O Hf O Hf O O O Hf O O Hf O O Hf O Hf O O O Hf O O Mg O O O O Ti Ti O O O O Ti Mg O O O O Ti O Ti O Ti", "tags": "0111011010010010000011001111000001011000110100110100011000110100110110001221211212112121121222211112112222122112222121112112211212111221221121221111111111111111111111", "positions_angstrom": [[3.617, 1.126, 7.605], [0.923, 3.054, 13.563], [7.56, 2.522, 11.098], [5.506, 9.908, 15.782], [2.63, 7.328, 5.779], [9.48, 4.686, 11.851], [1.632, 1.215, 11.079], [6.095, 4.151, 6.016], [3.688, 6.416, 13.217], [1.507, 3.139, 6.401], [9.418, 0.23, 6.233], [1.274, 7.848, 9.957], [2.141, 4.634, 6.162], [0.182, 6.115, 6.224], [6.175, 2.87, 10.353], [10.441, 2.784, 6.069], [6.279, 2.517, 6.206], [1.749, 6.162, 6.555], [7.219, 9.412, 7.084], [8.988, 1.961, 8.155], [3.859, 8.596, 11.03], [10.081, 3.868, 13.12], [2.459, 2.173, 5.505], [8.832, 9.543, 7.185], [8.706, 3.651, 10.881], [9.578, 7.757, 13.676], [2.162, 10.452, 11.978], [1.441, 8.144, 12.591], [9.32, 8.074, 6.789], [2.61, 7.685, 8.874], [4.846, 8.746, 6.546], [6.202, 2.205, 7.805], [6.778, 5.261, 7.006], [8.6, 7.36, 12.451], [9.443, 6.507, 7.16], [0.284, 1.008, 10.186], [8.195, 1.144, 10.508], [1.699, 2.822, 7.996], [9.465, 6.393, 8.792], [7.808, 2.2, 5.754], [0.574, 8.223, 13.984], [5.695, 6.669, 11.308], [3.26, 8.761, 6.322], [1.263, 7.114, 14.936], [5.09, 1.649, 5.489], [9.194, 1.832, 6.531], [2.825, 1.612, 10.075], [2.837, 8.954, 12.27], [9.324, 9.931, 8.684], [0.085, 5.56, 11.012], [3.969, 6.852, 9.188], [2.619, 8.9, 7.8], [6.53, 4.688, 8.506], [7.205, 7.972, 13.024], [7.11, 1.666, 14.015], [3.077, 2.262, 8.632], [6.088, 8.315, 7.452], [6.265, 6.781, 6.961], [10.366, 6.942, 10.113], [1.431, 2.378, 12.175], [3.602, 1.123, 5.974], [5.796, 5.068, 14.23], [8.343, 5.433, 6.662], [1.749, 6.509, 8.162], [9.284, 7.804, 11.037], [8.386, 5.747, 12.428], [5.746, 3.326, 8.883], [9.356, 0.906, 9.39], [5.006, 7.605, 10.228], [5.972, 8.356, 9.084], [3.092, 10.142, 5.472], [4.138, 3.494, 8.733], [4.322, 2.694, 19.603], [0.368, 7.961, 21.505], [0.417, 9.712, 23.459], [1.487, 9.743, 19.843], [1.783, 9.711, 21.985], [5.619, 7.687, 14.815], [3.712, 2.866, 16.216], [7.032, 2.704, 22.003], [0.181, 7.955, 19.351], [5.62, 0.959, 21.515], [8.069, 2.76, 18.122], [3.47, 6.025, 15.986], [9.623, 4.455, 23.095], [9.293, 7.802, 17.812], [8.476, 9.708, 23.525], [0.225, 4.457, 19.355], [1.633, 4.48, 17.889], [8.143, 4.454, 21.716], [4.254, 6.35, 19.553], [7.032, 6.205, 22.003], [3.218, 9.709, 23.519], [8.477, 6.208, 23.525], [1.782, 2.71, 21.982], [6.803, 9.657, 19.784], [5.41, 8.014, 19.356], [1.927, 4.167, 14.15], [9.497, 2.628, 19.506], [7.035, 9.706, 21.998], [1.657, 1.041, 17.938], [4.206, 0.929, 17.782], [5.662, 2.704, 23.475], [5.616, 4.454, 21.517], [1.782, 6.211, 21.984], [2.898, 7.961, 21.701], [9.521, 6.183, 19.725], [8.146, 7.956, 21.711], [9.622, 7.957, 23.094], [5.446, 4.48, 19.414], [6.796, 6.159, 19.846], [5.617, 7.95, 21.516], [8.476, 2.704, 23.528], [9.624, 0.958, 23.094], [5.662, 6.202, 23.475], [2.8, 9.777, 18.146], [0.366, 4.459, 21.503], [5.497, 0.934, 19.37], [9.527, 1.224, 17.203], [6.811, 7.868, 17.87], [0.419, 2.71, 23.46], [2.945, 2.773, 18.097], [6.833, 2.772, 19.798], [4.365, 4.458, 23.097], [5.661, 9.706, 23.466], [2.848, 6.226, 18.067], [1.522, 6.198, 19.799], [2.9, 0.958, 21.698], [9.526, 9.837, 19.254], [4.365, 7.957, 23.097], [6.751, 4.439, 17.755], [8.291, 9.655, 15.808], [0.246, 1.0, 19.357], [2.896, 4.463, 21.701], [0.418, 6.208, 23.461], [8.02, 9.549, 17.933], [0.371, 0.964, 21.503], [4.366, 0.957, 23.095], [4.262, 9.7, 19.603], [1.522, 2.752, 19.846], [8.149, 0.957, 21.708], [8.136, 6.174, 18.291], [3.219, 2.709, 23.511], [3.219, 6.211, 23.516], [4.999, 4.428, 15.978], [2.899, 9.947, 16.077], [7.016, 0.953, 17.954], [6.203, 2.234, 15.231], [4.12, 8.109, 17.535], [5.567, 6.472, 13.27], [4.575, 1.313, 15.675], [7.147, 2.496, 12.654], [9.266, 4.496, 17.813], [0.746, 1.811, 14.65], [6.765, 0.12, 13.62], [9.836, 0.692, 15.465], [2.183, 0.263, 14.31], [4.147, 4.56, 17.913], [3.483, 9.087, 13.755], [1.635, 7.987, 17.96], [8.647, 1.617, 14.576], [6.914, 9.146, 14.628], [0.458, 9.726, 14.641], [4.175, 8.653, 15.619], [3.826, 1.246, 14.169], [2.525, 5.865, 14.46]]}, "structure_after_r2SCAN": {"cell_angstrom": [10.5, 10.5, 29.0], "elements": "O Si Si O O Si Si O O Si O O O O O O Si Si O O O O O Si O O O O O Si O O Si Si Si O O O O O Si O Si O O Si O Si O O O O O O Si Si Si O Si O Si O O O O O Si Si Si O O O O O O O Hf O O Hf Hf O Hf O Hf O O Hf O O O Hf O O Hf O Hf O O Hf O O O O Hf O O O Hf Hf O O O Hf O Hf O Hf O O O Hf O Hf O Hf O O O Hf O O Hf O O Hf O Hf O O O Hf O O Mg O O O O Ti Ti O O O O Ti Mg O O O O Ti O Ti O Ti", "tags": "0111011010010010000011001111000001011000110100110100011000110100110110001221211212112121121222211112112222122112222121112112211212111221221121221111111111111111111111", "positions_angstrom": [[3.617, 1.126, 7.605], [1.07, 3.198, 13.381], [7.69, 2.677, 11.04], [5.834, 10.054, 15.289], [2.63, 7.328, 5.779], [9.561, 4.824, 11.759], [1.671, 1.239, 11.014], [6.095, 4.151, 6.016], [3.767, 6.503, 12.957], [1.507, 3.139, 6.401], [9.418, 0.23, 6.233], [1.322, 7.924, 9.925], [2.141, 4.634, 6.162], [0.182, 6.115, 6.224], [6.244, 2.904, 10.356], [10.441, 2.784, 6.069], [6.279, 2.517, 6.206], [1.749, 6.162, 6.555], [7.219, 9.412, 7.084], [8.988, 1.961, 8.155], [3.89, 8.634, 10.941], [10.189, 3.971, 12.992], [2.459, 2.173, 5.505], [8.832, 9.543, 7.185], [8.779, 3.849, 10.725], [9.511, 8.147, 13.526], [2.149, 10.463, 11.935], [1.496, 8.129, 12.536], [9.32, 8.074, 6.789], [2.61, 7.685, 8.874], [4.846, 8.746, 6.546], [6.202, 2.205, 7.805], [6.778, 5.261, 7.006], [8.645, 7.566, 12.26], [9.443, 6.507, 7.16], [0.332, 1.0, 10.134], [8.3, 1.249, 10.54], [1.699, 2.822, 7.996], [9.465, 6.393, 8.792], [7.808, 2.2, 5.754], [0.574, 8.318, 13.891], [5.782, 6.652, 11.166], [3.26, 8.761, 6.322], [1.074, 7.069, 14.767], [5.09, 1.649, 5.489], [9.194, 1.832, 6.531], [2.9, 1.531, 10.032], [2.859, 8.964, 12.164], [9.324, 9.931, 8.684], [0.205, 5.673, 10.957], [3.969, 6.852, 9.188], [2.619, 8.9, 7.8], [6.53, 4.688, 8.506], [7.239, 8.252, 12.642], [7.462, 1.965, 14.009], [3.077, 2.262, 8.632], [6.088, 8.315, 7.452], [6.265, 6.781, 6.961], [10.43, 7.002, 10.028], [1.558, 2.514, 11.989], [3.602, 1.123, 5.974], [5.957, 5.131, 13.879], [8.343, 5.433, 6.662], [1.749, 6.509, 8.162], [9.383, 7.945, 10.88], [8.539, 5.946, 12.377], [5.746, 3.326, 8.883], [9.385, 0.916, 9.377], [5.015, 7.617, 10.176], [5.972, 8.356, 9.084], [3.092, 10.142, 5.472], [4.138, 3.494, 8.733], [4.95, 2.988, 19.228], [1.014, 8.21, 21.122], [1.063, 9.961, 23.077], [2.123, 9.967, 19.495], [2.429, 9.959, 21.602], [5.966, 7.766, 14.608], [3.833, 2.915, 15.81], [7.678, 2.952, 21.621], [0.795, 8.187, 18.995], [6.267, 1.207, 21.132], [8.645, 3.018, 17.726], [3.622, 6.596, 15.624], [10.27, 4.703, 22.713], [9.912, 8.083, 17.453], [9.122, 9.957, 23.143], [0.815, 4.686, 18.981], [2.239, 4.724, 17.543], [8.789, 4.702, 21.334], [4.895, 6.526, 19.146], [7.678, 6.453, 21.62], [3.865, 9.957, 23.137], [9.124, 6.456, 23.142], [2.429, 2.958, 21.6], [7.427, 9.897, 19.424], [6.04, 8.231, 18.993], [2.06, 4.329, 13.984], [10.116, 2.846, 19.066], [7.681, 9.954, 21.616], [2.256, 1.265, 17.645], [4.791, 1.18, 17.471], [6.308, 2.952, 23.093], [6.262, 4.702, 21.134], [2.428, 6.459, 21.602], [3.544, 8.21, 21.318], [10.139, 6.422, 19.333], [8.792, 8.204, 21.329], [10.268, 8.205, 22.712], [6.058, 4.733, 18.98], [7.434, 6.413, 19.459], [6.264, 8.198, 21.134], [9.122, 2.952, 23.146], [10.27, 1.206, 22.711], [6.309, 6.451, 23.093], [3.423, 10.026, 17.872], [1.012, 4.708, 21.121], [6.116, 1.2, 19.002], [10.162, 1.069, 17.028], [7.421, 8.123, 17.506], [1.065, 2.958, 23.078], [3.49, 2.996, 17.787], [7.467, 3.026, 19.415], [5.011, 4.706, 22.715], [6.307, 9.955, 23.084], [3.423, 6.452, 17.719], [2.145, 6.436, 19.434], [3.546, 1.207, 21.316], [10.132, 10.0, 19.096], [5.011, 8.206, 22.715], [7.419, 4.673, 17.417], [8.655, 9.898, 15.556], [0.822, 1.192, 19.017], [3.542, 4.711, 21.319], [1.064, 6.456, 23.079], [8.658, 9.795, 17.698], [1.017, 1.212, 21.121], [5.012, 1.205, 22.713], [4.912, 9.938, 19.282], [2.125, 2.998, 19.484], [8.795, 1.205, 21.326], [8.766, 6.418, 17.89], [3.866, 2.958, 23.129], [3.865, 6.46, 23.134], [5.349, 4.199, 15.462], [3.399, 10.222, 15.799], [7.622, 1.203, 17.606], [6.29, 2.442, 15.006], [4.715, 8.356, 17.24], [5.637, 6.585, 13.062], [4.689, 1.334, 15.288], [7.5, 2.785, 12.636], [9.904, 4.734, 17.429], [0.913, 1.901, 14.394], [7.404, 0.413, 13.483], [10.051, 0.795, 15.272], [2.368, 0.356, 14.106], [4.78, 4.759, 17.358], [3.602, 9.079, 13.598], [2.246, 8.232, 17.61], [8.807, 2.107, 14.932], [7.285, 9.33, 14.34], [0.7, 9.813, 14.535], [4.515, 8.675, 15.324], [4.022, 1.302, 13.736], [2.559, 6.082, 14.223]]}, "run_times": ["melt and quench of 2 cells with the learned potential PET-MAD, 64 runs (166 atoms): 2,293 to 5,733 s each on 4 vCPUs (AMD EPYC, Intel Xeon).", "r²SCAN relaxation, 127 runs (166 atoms): 90 to 1,188 s each on 16 vCPUs (AMD EPYC, Intel Xeon).", "HSE06 single point, 4 runs (166 atoms): 429 to 590 s each on 16 vCPUs (AMD EPYC)."]}